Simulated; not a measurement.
{"title": "A matched pair for the selective deposition of Ru: Ru(EtCp)₂, with CF₃COOH as the inhibitor, on Cu(111) and on SiOCH", "precursor": "Ru(EtCp)₂ [bis(ethylcyclopentadienyl)ruthenium]", "inhibitor": "CF₃COOH [trifluoroacetic acid]", "co-reactant": "H₂ [hydrogen]", "series": ["Selective deposition: Ru(EtCp)₂ [bis(ethylcyclopentadienyl)ruthenium], after each inhibitor, on two surfaces. The first is bare Cu(111), and the second is methylated amorphous SiO₂ (a model of SiOCH), with 2.8 Si–CH₃ and 1.4 OH per nm²"], "method": "Plane-wave PAW DFT, on periodic slabs. Learned potentials quenched any glass and proposed the poses and paths, and r²SCAN+rVV10 refined the lowest, so it gives the structures, bond lengths and charges. The other functionals' energies are single points on those structures, with hybrids only where the slab has a gap. A lower pose or path may exist, and only a few sorts of first reaction were searched. On a layer those were up to three sorts at what is left of the surface, and one attack on the inhibitor.", "known_errors": "Such calculations failed our test of whether they predict a measured selectivity. A kinetic rule, which we fixed beforehand, turned their energies into a call of growth on one surface, on the other, or with no selectivity. It was right for 22 of 50 published cases (44%), where always saying “no selectivity” is right for 25. Of the 25 selective cases it got 6 and had 3 backwards, and it called 9 of the other 25 selective. Where all the functionals agreed it was right for 19 of 38. On 24 further cases it got 11, as does that same guess. This tests the slabs, the energies and that rule together, and says nothing of any one energy's accuracy. The simpler comparisons of rates that are given here weren't tested themselves, and neither they nor the methods' agreement should be read as a forecast of whether or where a film grows. Each surface is one small, ideal patch, which is taken to stay as it is. A rate is that of the most reactive site that was found, however scarce, so a face with few such sites can seem as reactive as one with many. Steps, grain boundaries, dirt, later reactions, the precursor's decomposition in the gas and the growth of nuclei are left out, so a ratio of first steps' rates isn't a film's selectivity. This method's transition states missed our check against measurements: r²SCAN+rVV10 put 18 of 19, mostly of small molecules on silicon and metals, lower against the gas than experiments do, and was off by 0.38 eV on average (76% of their mean size, or 3.7 decades in a rate at 250 °C), and rev-vdW-DF2 by 0.30 eV (59%). A second check judged r²SCAN+rVV10's mean errors by pass marks that we fixed beforehand. Its measurements are mostly of small molecules, and its desorptions mostly of weakly bound ones, near 200 K. The 55 free-energy barriers to desorption from metals were 22% off, mostly too high, which passes, but is no better than guessing one value for all (rev-vdW-DF2 was 30% off, mostly too low, and misses). Without Au and Ag r²SCAN+rVV10's error is 32%, which would miss. The 31 on bare oxides and graphite were 18% off, which passes (rev-vdW-DF2 was 29% off, and misses). The 20 prefactors of desorption were 1.5 decades off, mostly too high, which only just passes, but is no better than guessing one value for all. The 16 free-energy barriers to a first reaction on metals were 26% off, mostly too low, which misses (rev-vdW-DF2 was 26% off, mostly too low, and misses). The 14 free-energy barriers to a layer's decomposition on metals were 51% off, mostly too high, which misses, and is no better than guessing one value for all (rev-vdW-DF2 was 50% off, and misses). The worst was four times too high, in a perfect layer that left its fragments no free site, and 3 more layers gave no value. The 10 chances that a precursor reacts at a collision were 4.2 decades off, too high in 8, which misses, and is no better than guessing one value for all (rev-vdW-DF2 was 4.0 decades off, too high in 8, and misses). About half of those references are our estimates from the dose that saturates a face, whereas the calculation is for its best site. The 12 chances that H₂ or CH₄ reacts at a collision with a metal were 1.6 decades off, too high in 12, which passes (rev-vdW-DF2 was 1.0 decades off, too high in 10, and passes). The 43 full layers' densities were 27% off, which misses. On metals the outcome was right for 42 of 43 molecules that react on heating, and 18 of 27 that leave whole, which misses. Another 5 of its slowest cases hadn't ended. No rate was checked for a precursor of Mo, Ru or Hf, on a native oxide, or for any precursor on a layer. The SiOCH slab may not be in its lowest form. ", "definitions": "Energies are electronic ones, in eV, with no zero-point term. A binding energy, a top and a reaction energy count from the surface and the molecule apart, and are negative where they lie lower. A reaction's top is its highest saddle, or what stands in for one, and its products may lie higher still. Its barrier is that top above the whole molecule's bound state, as it's given. No barrier was searched between that state and the gas or a path's start, so the desorption barrier is taken as the binding's size. A reaction's values are those of the site where its path was followed, and its product may lie lower at another. A table of the fastest reaction's rates takes each method's own fastest at each temperature. But on a layer each reaction's way in from the gas was followed too, and gives the top where it's the harder step. A layer's loss counts from the intact layer, with any co-reactant apart. It's that of one of the better-held molecules, so a weaker one may go sooner, and the last ones later. A method that has no value for it is given r²SCAN+rVV10's in the fates. Those and the uptakes are a freshly dosed layer's, before any co-reactant. A star marks what is bound to the surface, and ·H a molecule or ligand that has taken up a hydrogen.", "rates": {"about": "Rates are by transition-state theory, from each named method's energies on r²SCAN+rVV10's structures, with a value for each temperature. The spread is the range of the methods' logarithms. rev-vdW-DF2 and optB88-vdW are close kin, so their agreement shows little. Gases are ideal, with their translation, rigid rotation, symmetry number and spin. Calculated vibrations are r²SCAN+rVV10's harmonic ones, of the whole molecule and of the surface's light atoms that it engages. A small imaginary one counts as real, and any under 50 cm⁻¹ is raised to that. Estimated vibrations come from a rule of ours, which turns a gas's rigid motions into soft vibrations and is fitted to calculated ones, so their prefactors are only typical ones. On 919 calculated states, most of them outside that fit, it misses the free energy's thermal part by 12% on average (about 13-fold in a rate at 280 °C), and by far more with bulky ligands, so it's shifted to match a like calculated state where there is one. For a bulky precursor that is bonded or reacting on an insulator's layer, that shift instead comes from fits of ours to how tightly its structure is held, made on about 4,000 calculated states. With each face left out in turn, they miss those states' thermal part by 5% on average (about threefold in a rate at 250 °C). They're less sure in the most crowded states, and at a top that is no saddle. On a conductor's layer the same fits are used, and are less sure, since they were made on insulators. They're corrected there by half of their mean miss on the clean face, for that precursor or else for others. Every site is taken to cover 0.2 nm², to match the calculated one, to ignore its neighbours and to trap each molecule that strikes it while it's empty. Desorption follows from that by detailed balance. “At once” marks a constant over kT/h, about 10¹³ s⁻¹, where this theory fails and no spread is given. A reaction's rate is how fast an unreacted site is converted for good, if that were its only reaction. A product can fall back until its by-product leaves, or until a further step uses it up, which is assumed to take a second. Only the time that a site spends unreacted is counted, so a rate can exceed that step's. A layer's group that leaves as a molecule counts as lost only once it's in the gas. An H atom that splits off an arriving molecule on a metal is assumed not to return. The rate includes the wait for a molecule, so it can't exceed the collisions, and methods that all reach that limit may still differ on the barrier. Tunnelling, other conformers and a weakly bound molecule's free gliding are left out, so the spread isn't the whole error. These are single steps on an ideal face, and not rates of growth.", "celsius": [150, 250, 350], "pressures_Pa": {"precursor": 10, "inhibitor": 100, "co-reactant": 100}}, "surfaces": {"Cu(111)": {"is": "bare Cu(111)", "work_function_eV": {"r²SCAN+rVV10": 4.93}}, "SiOCH": {"is": "methylated amorphous SiO₂ (a model of SiOCH), with 2.8 Si–CH₃ and 1.4 OH per nm²", "note": "This is one patch of 1.5 nm² of one glass, whose sites differ from each other and from other patches'. It has strained small rings, and hollows about 5 Å deep. Its methyls are all on top, where a real low-k film also has them inside, and often pores.", "slab's_band_edges_from_the_vacuum_eV": {"r²SCAN+rVV10": {"highest_filled": -7.73, "lowest_empty": -1.43}, "HSE06-D3(BJ)": {"highest_filled": -8.57, "lowest_empty": -1.24}}}}, "precursor_on_the_clean_surfaces": {"Cu(111)": {"cell": "0.88 nm², 64 atoms before the gas, 4×4 k-points and 510 eV", "whole_molecule": {"held_by": "no bond or hydrogen bond, going by distances", "shortest_distances_Å": {"its H to the face's Cu": 2.29}, "bader_charge_of_the_bound_molecule_e": -0.06, "binding_energy_eV": {"r²SCAN+rVV10": -1.11, "rev-vdW-DF2": -0.88, "optB88-vdW": -1.16, "spread": "0.28 eV (25%)"}, "vibrations": "calculated", "desorption": {"log10_prefactor_per_second_at_250_C": 16.8, "log10_rate_constant_per_second": {"r²SCAN+rVV10": [4.1, 6.6, 8.2], "rev-vdW-DF2": [6.8, 8.8, 10.0], "optB88-vdW": [3.6, 6.1, 7.8], "spread": [3.2, 2.7, 2.2]}}}, "fastest_reaction_by_r²SCAN+rVV10_at_250_C": {"equation": "Ru(EtCp)₂ → C₁₄H₁₇Ru* + H*, by C–H scission", "doubts": ["Some of these results are doubtful; see the notes after them."], "sort": "scission of one of its C–H bonds", "lengths_at_its_top_Å": {"C–H, parting": 1.61}, "bader_charge_of_the_gas's_atoms_at_its_end_e": -0.65, "barrier_eV": {"r²SCAN+rVV10": 1.07, "rev-vdW-DF2": 1.22, "optB88-vdW": 1.33, "spread": "0.26 eV (24%)"}, "top_eV": {"r²SCAN+rVV10": -0.04, "rev-vdW-DF2": 0.34, "optB88-vdW": 0.17, "spread": "0.38 eV"}, "reaction_energy_eV": {"r²SCAN+rVV10": -1.02, "rev-vdW-DF2": -0.47, "optB88-vdW": -0.62, "spread": "0.55 eV (54%)"}, "vibrations": "calculated and estimated", "log10_prefactor_per_second_at_250_C": 12.4, "notes_on_the_results": {"doubts": ["By r²SCAN+rVV10 at 250 °C its H could return within a second, so its rate holds only if that H is carried off.", "On its path the molecule comes near its periodic image, so the values include that contact."]}}, "log10_rate_of_the_fastest_reaction_per_site_per_second": {"r²SCAN+rVV10": [1.4, 1.3, 1.0], "rev-vdW-DF2": [-2.8, -2.4, -2.1], "optB88-vdW": [-1.5, -0.8, -0.7], "spread": [4.2, 3.7, 3.1]}, "other_reactions": [{"equation": "Ru(EtCp)₂ → Ru(EtCp)* + EtCp*", "doubts": ["Its top is the highest structure on the lowest way through all that DFT's search calculated, and may be no true saddle.", "Some of these results are doubtful; see the notes after them."], "r²SCAN+rVV10": {"reaction_energy_eV": -0.8}, "notes_on_the_results": {"doubts": ["At 250 °C its product mostly falls back.", "On its path the molecule comes near its periodic image, so the values include that contact."]}}]}, "SiOCH": {"cell": "1.45 nm², 109 atoms before the gas, 1×1 k-points and 540 eV", "whole_molecule": {"held_by": "no bond or hydrogen bond, going by distances", "shortest_distances_Å": {"its C to the face's H": 2.1}, "bader_charge_of_the_bound_molecule_e": 0.03, "binding_energy_eV": {"r²SCAN+rVV10": -0.84, "rev-vdW-DF2": -0.77, "optB88-vdW": -1.1, "HSE06-D3(BJ)": -0.97, "ωB97M-V": -0.9, "spread": "0.33 eV (39%)"}, "vibrations": "calculated", "desorption": {"log10_prefactor_per_second_at_250_C": 17.3, "log10_rate_constant_per_second": {"r²SCAN+rVV10": [8.6, 10.3, 11.4], "rev-vdW-DF2": [9.3, 10.9, 11.9], "optB88-vdW": [5.5, 7.8, 9.3], "HSE06-D3(BJ)": [7.0, 9.0, 10.3], "ωB97M-V": [7.8, 9.6, 10.8], "spread": [3.8, 3.1, 2.6]}}}, "fastest_reaction_by_r²SCAN+rVV10_at_250_C": {"equation": "O–H* + Ru(EtCp)₂ → O–Ru(EtCp)* + EtCpH", "doubts": ["Some of these results are doubtful; see the notes after them."], "sort": "exchange of its EtCp with the face's O–H", "lengths_at_its_top_Å": {"O–H, parting": 1.24, "H–C, forming": 1.35, "Ru–O, forming": 2.17}, "barrier_eV": {"r²SCAN+rVV10": 2.02, "rev-vdW-DF2": 1.98, "optB88-vdW": 1.91, "HSE06-D3(BJ)": 2.21, "ωB97M-V": 2.35, "spread": "0.44 eV (22%)"}, "top_eV": {"r²SCAN+rVV10": 1.18, "rev-vdW-DF2": 1.2, "optB88-vdW": 0.81, "HSE06-D3(BJ)": 1.24, "ωB97M-V": 1.44, "spread": "0.63 eV (53%)"}, "reaction_energy_with_the_by_product_in_the_gas_eV": {"r²SCAN+rVV10": 1.98, "rev-vdW-DF2": 1.89, "optB88-vdW": 1.57, "HSE06-D3(BJ)": 1.96, "ωB97M-V": 2.02, "spread": "0.45 eV (23%)"}, "desorption_barrier_of_the_by_product_eV": {"r²SCAN+rVV10": 1.73, "rev-vdW-DF2": 1.62, "optB88-vdW": 1.71, "HSE06-D3(BJ)": 1.57, "ωB97M-V": 1.57, "spread": "0.16 eV (9%)"}, "vibrations": "calculated", "log10_prefactor_per_second_at_250_C": 12.2, "notes_on_the_results": {"doubts": ["A stretch of its way has no located saddle, and a higher one may lie there."]}}, "log10_rate_of_the_fastest_reaction_per_site_per_second": {"r²SCAN+rVV10": [-18.6, -14.5, -11.5], "rev-vdW-DF2": [-17.8, -13.6, -10.9], "optB88-vdW": [-13.9, -10.6, -8.3], "HSE06-D3(BJ)": [-18.7, -14.3, -11.4], "ωB97M-V": [-19.5, -15.1, -12.5], "spread": [5.6, 4.5, 4.2]}}}, "inhibitor_on_the_clean_surfaces": {"Cu(111)": {"cell": "0.88 nm², 64 atoms before the gas, 4×4 k-points and 570 eV", "whole_molecule": {"held_by": "1 bond between its O and the face's Cu", "shortest_distances_Å": {"its O to the face's Cu": 2.14}, "its_most_stretched_bond": "O–H, by 3%", "bader_charge_of_the_bound_molecule_e": -0.07, "binding_energy_eV": {"r²SCAN+rVV10": -0.59, "rev-vdW-DF2": -0.4, "optB88-vdW": -0.46, "spread": "0.19 eV (32%)"}, "vibrations": "calculated", "desorption": {"log10_prefactor_per_second_at_250_C": 16.8, "log10_rate_constant_per_second": {"r²SCAN+rVV10": [10.7, 11.9, 12.7], "rev-vdW-DF2": ["at once", "at once", "at once"], "optB88-vdW": [12.2, "at once", "at once"]}}}, "fastest_reaction_by_r²SCAN+rVV10_at_250_C": {"equation": "CF₃COOH → O₂CCF₃* + H*", "doubts": ["Some of these results are doubtful; see the notes after them."], "sort": "scission of its O–H bond", "lengths_at_its_top_Å": {"O–H, parting": 1.45}, "bader_charge_of_the_gas's_atoms_at_its_end_e": -1.01, "barrier_eV": {"r²SCAN+rVV10": 0.5, "rev-vdW-DF2": 0.53, "optB88-vdW": 0.54, "spread": "0.04 eV (8%)"}, "vibrations": "calculated", "log10_prefactor_per_second_at_250_C": 13.0, "notes_on_the_results": {"doubts": ["By r²SCAN+rVV10 at 250 °C its H could return within a second, so its rate holds only if that H is carried off."]}}, "log10_rate_of_the_fastest_reaction_per_site_per_second": {"r²SCAN+rVV10": [3.7, 3.2, 2.9], "rev-vdW-DF2": [1.1, 1.1, 1.1], "optB88-vdW": [1.7, 1.6, 1.6], "spread": [2.6, 2.1, 1.8]}}, "SiOCH": {"cell": "1.45 nm², 109 atoms before the gas, 1×1 k-points and 570 eV", "whole_molecule": {"held_by": "1 hydrogen bond between its H and the face's O and 1 hydrogen bond between its O and the face's H", "shortest_distances_Å": {"its H to the face's O": 1.76, "its O to the face's H": 1.83}, "bader_charge_of_the_bound_molecule_e": -0.02, "binding_energy_eV": {"r²SCAN+rVV10": -0.83, "rev-vdW-DF2": -0.76, "optB88-vdW": -0.88, "HSE06-D3(BJ)": -0.8, "ωB97M-V": -0.79, "spread": "0.12 eV (14%)"}, "vibrations": "calculated", "desorption": {"log10_prefactor_per_second_at_250_C": 17.5, "log10_rate_constant_per_second": {"r²SCAN+rVV10": [8.8, 10.4, 11.6], "rev-vdW-DF2": [9.6, 11.2, 12.2], "optB88-vdW": [8.2, 10.0, 11.2], "HSE06-D3(BJ)": [9.1, 10.7, 11.8], "ωB97M-V": [9.3, 10.9, 11.9], "spread": [1.4, 1.2, 1.0]}}}, "fastest_reaction_by_r²SCAN+rVV10_at_250_C": {"equation": "OH* + CF₃COOH → O₂CCF₃* + H₂O", "sort": "condensation of its O–H with the face's O–H group", "lengths_at_its_top_Å": {"O–H, parting": 1.94, "Si–O, parting": 2.3, "H–O, forming": 0.97, "Si–O, forming": 1.71}, "barrier_eV": {"r²SCAN+rVV10": 1.01, "rev-vdW-DF2": 1.04, "optB88-vdW": 1.03, "HSE06-D3(BJ)": 1.09, "ωB97M-V": 0.97, "spread": "0.12 eV (12%)"}, "reaction_energy_with_the_by_product_in_the_gas_eV": {"r²SCAN+rVV10": -0.03, "rev-vdW-DF2": 0.03, "optB88-vdW": -0.07, "HSE06-D3(BJ)": -0.01, "ωB97M-V": -0.07, "spread": "0.10 eV"}, "desorption_barrier_of_the_by_product_eV": {"r²SCAN+rVV10": 0.4, "rev-vdW-DF2": 0.33, "optB88-vdW": 0.41, "HSE06-D3(BJ)": 0.32, "ωB97M-V": 0.37, "spread": "0.09 eV (22%)"}, "vibrations": "calculated", "log10_prefactor_per_second_at_250_C": 12.2}, "log10_rate_of_the_fastest_reaction_per_site_per_second": {"r²SCAN+rVV10": [-3.3, -2.8, -2.3], "rev-vdW-DF2": [-4.5, -3.7, -3.1], "optB88-vdW": [-2.9, -2.4, -2.1], "HSE06-D3(BJ)": [-4.7, -3.8, -3.2], "ωB97M-V": [-3.3, -2.8, -2.3], "spread": [1.8, 1.4, 1.1]}, "other_reactions": [{"equation": "CF₃COOH → O₂CCF₃* + H*, opening one of the face's Si–O bonds", "notes_on_the_results": {"doubts": ["At 250 °C its product mostly falls back."]}}, {"equation": "CF₃COOH → C₂HO₂F₃(CH₃)*, with what it took from the face in brackets"}]}}, "inhibitor_layers": {"Cu(111)": {"form": "a layer of C₂O₂F₃ from CF₃COOH, held by O–Cu bonds (CF₃COOH → C₂O₂F₃* + ½ H₂)", "molecules_in_the_cell": 9, "molecules_per_nm2": 6.1, "height_Å": 4.6, "bonds_to_the_face": {"O–Cu": {"for_each_molecule": 2.4, "mean_Å": 2.04}}, "share_of_the_face_hidden_from_above": 1.0, "widest_opening_from_above_Å": 0.1, "widest_opening_with_one_missing_Å": 2.9, "energy_of_adding_the_first_eV": {"r²SCAN+rVV10": -0.92, "rev-vdW-DF2": -0.62, "optB88-vdW": -0.74, "spread": "0.30 eV (33%)"}, "loss_by_heat": {"equation": "C₂F₃O₂* → C₂F₃O* + O*", "doubts": ["An acid's layer on a metal may also decompose by C–F scission, which wasn't searched, and so may go far sooner than this.", "Some of these results are doubtful; see the notes after them."], "top_eV": {"r²SCAN+rVV10": 2.3, "rev-vdW-DF2": 2.3, "optB88-vdW": 2.33, "spread": "0.03 eV (1%)"}, "reaction_energy_eV": {"r²SCAN+rVV10": 1.88, "rev-vdW-DF2": 1.94, "optB88-vdW": 1.96, "spread": "0.08 eV (4%)"}, "vibrations": "calculated and estimated", "log10_rate_of_crossing_its_top_per_molecule_per_second": {"r²SCAN+rVV10": [-13.5, -8.4, -5.0], "rev-vdW-DF2": [-13.5, -8.4, -4.9], "optB88-vdW": [-14.0, -8.8, -5.2], "spread": [0.5, 0.4, 0.3]}, "notes_on_the_results": {"doubts": ["By r²SCAN+rVV10 at 250 °C its product mostly falls back, so its rate of crossing is an upper limit on its decomposing by this path.", "In C₂F₃O₂* → C₂F₃O* + O* nothing was followed to the gas. Its products lie where the path ended, which may be far above their lowest places. So the molecule may decompose nearly as fast as it crosses that top."]}}}, "SiOCH": {"form": "a layer of C₂O₂F₃ from CF₃COOH, held by O–Si bonds, in place of some of the face's OH (CF₃COOH + OH* → C₂O₂F₃* + H₂O)", "doubts": ["Some of these results are doubtful; see the notes after them."], "molecules_in_the_cell": 1, "molecules_per_nm2": 0.7, "height_Å": 2.3, "bonds_to_the_face": {"O–Si": {"for_each_molecule": 1.0, "mean_Å": 1.68}}, "share_of_the_face_hidden_from_above": 0.14, "widest_opening_from_above_Å": 12.0, "face's_protons_left_in_the_cell": {"O–H": 1}, "energy_of_adding_the_first_eV": {"r²SCAN+rVV10": -0.03, "rev-vdW-DF2": 0.03, "optB88-vdW": -0.07, "HSE06-D3(BJ)": -0.01, "ωB97M-V": -0.07, "spread": "0.10 eV"}, "loss_by_H₂": {"equation": "C₂F₃O₂* + H₂ → CF₃COOH + H*", "top_eV": {"r²SCAN+rVV10": 1.73, "rev-vdW-DF2": 1.67, "optB88-vdW": 1.73, "HSE06-D3(BJ)": 1.74, "ωB97M-V": 1.93, "spread": "0.26 eV (15%)"}, "reaction_energy_with_the_by_product_in_the_gas_eV": {"r²SCAN+rVV10": 1.11, "rev-vdW-DF2": 0.95, "optB88-vdW": 1.11, "HSE06-D3(BJ)": 0.96, "ωB97M-V": 1.09, "spread": "0.16 eV (14%)"}, "vibrations": "calculated", "log10_rate_per_molecule_per_second": {"r²SCAN+rVV10": [-18.4, -14.3, -11.5], "rev-vdW-DF2": [-17.7, -13.7, -11.0], "optB88-vdW": [-18.4, -14.3, -11.5], "HSE06-D3(BJ)": [-18.4, -14.3, -11.6], "ωB97M-V": [-20.7, -16.2, -13.1], "spread": [3.0, 2.5, 2.1]}}, "notes_on_the_results": {"doubts": ["By r²SCAN+rVV10 this form wouldn't be taken up in 100 s at 100 Pa and then stay for a second, between 100 and 300 °C, so the layer may not form.", "The layer that we call full hides 14% of the face, not counting the face's own groups, and has an opening 12.0 Å wide. Molecules in another form might fill that."]}}}, "precursor_on_a_full_layer": {"Cu(111)": {"cell": "1.48 nm², with 171 atoms in the slab and its layer, 2×2 k-points and a cutoff of 570 eV", "doubts": ["Some of these results are doubtful; see the notes after them."], "whole_molecule": {"held_by": "the charge that it has traded with the surface, with no bond or hydrogen bond, going by distances", "shortest_distances_Å": {"its H to an inhibitor's F": 2.27}, "height_of_its_Ru_above_the_undisturbed_layer's_highest_heavy_atom_Å": 3.6, "bader_charge_of_the_bound_molecule_e": 0.41, "binding_energy_eV": {"r²SCAN+rVV10": -0.92, "rev-vdW-DF2": -0.87, "optB88-vdW": -1.23, "spread": "0.36 eV (39%)"}, "vibrations": "estimated", "desorption": {"log10_prefactor_per_second_at_250_C": 18.2, "log10_rate_constant_per_second": {"r²SCAN+rVV10": [8.6, 10.5, 11.7], "rev-vdW-DF2": [9.2, 10.9, 12.1], "optB88-vdW": [5.0, 7.5, 9.2], "spread": [4.2, 3.4, 2.9]}}}, "reactions": "The products of scission of its Ru–EtCp bond didn't keep their bonds as DFT relaxed them. The products of scission of one of its C–H bonds didn't keep their bonds as DFT relaxed them. The products of an attack at the O that anchors the inhibitor, with a ligand going to the face's Cu didn't keep their bonds as DFT relaxed them.", "notes_on_the_results": {"doubts": ["The bound precursor is partly or wholly an ion, with no bond to the face or the layer. Such ions repel, so this binding holds only for about one to a cell, and doesn't show that they would fill the sites. No hybrid checked that transfer of charge, which semilocal functionals tend to overstate."]}}, "SiOCH": "It wasn't calculated, since this layer isn't shown to stay at any of these temperatures, by any of the methods."}, "precursor_on_a_layer_with_one_molecule_missing": {"Cu(111)": {"cell": "1.48 nm², with 164 atoms in the slab and its layer, 2×2 k-points and a cutoff of 570 eV", "doubts": ["Some of these results are doubtful; see the notes after them."], "not_searched": ["The products of an attack at the O that anchors the inhibitor, with a ligand going to the face's Cu didn't keep their bonds as DFT relaxed them."], "whole_molecule": {"held_by": "the charge that it has traded with the surface, with no bond or hydrogen bond, going by distances", "shortest_distances_Å": {"its H to the face's Cu": 2.39}, "height_of_its_Ru_above_the_undisturbed_layer's_highest_heavy_atom_Å": 2.7, "bader_charge_of_the_bound_molecule_e": 0.43, "binding_energy_eV": {"r²SCAN+rVV10": -1.11, "rev-vdW-DF2": -0.94, "optB88-vdW": -1.4, "spread": "0.46 eV (41%)"}, "vibrations": "estimated", "desorption": {"log10_prefactor_per_second_at_250_C": 18.2, "log10_rate_constant_per_second": {"r²SCAN+rVV10": [6.4, 8.6, 10.2], "rev-vdW-DF2": [8.4, 10.3, 11.6], "optB88-vdW": [2.9, 5.9, 7.9], "spread": [5.5, 4.4, 3.7]}}}, "fastest_reaction_by_r²SCAN+rVV10_at_250_C": {"equation": "Ru(EtCp)₂ → C₁₄H₁₇Ru* + H*, by C–H scission", "doubts": ["Some of these results are doubtful; see the notes after them."], "sort": "scission of one of its C–H bonds", "lengths_at_its_top_Å": {"C–H, parting": 2.01}, "barrier_eV": {"r²SCAN+rVV10": 1.59, "rev-vdW-DF2": 1.68, "optB88-vdW": 1.72, "spread": "0.13 eV (8%)"}, "reaction_energy_eV": {"r²SCAN+rVV10": 0.33, "rev-vdW-DF2": 0.61, "optB88-vdW": 0.15, "spread": "0.46 eV (139%)"}, "vibrations": "estimated", "log10_prefactor_per_second_at_250_C": 12.9, "notes_on_the_results": {"doubts": ["By r²SCAN+rVV10 at 250 °C its H could return within a second, so its rate holds only if that H is carried off."]}}, "log10_rate_of_the_fastest_reaction_per_site_per_second": {"r²SCAN+rVV10": [-6.2, -5.3, -4.7], "rev-vdW-DF2": [-9.3, -7.8, -6.8], "optB88-vdW": [-5.5, -3.8, -3.4], "spread": [3.8, 4.0, 3.4]}, "notes_on_the_results": {"doubts": ["The bound precursor is partly or wholly an ion, with no bond to the face or the layer. Such ions repel, so this binding holds only for about one to a cell, and doesn't show that they would fill the sites. No hybrid checked that transfer of charge, which semilocal functionals tend to overstate."]}}, "SiOCH": "It wasn't calculated, since this layer isn't shown to stay at any of these temperatures, by any of the methods."}, "comparison": {"about": "These are calculated steps on ideal slabs, and no forecast of whether or where a film grows, even where the methods agree. A rule that we built on such steps called 22 of 50 published cases of selective deposition rightly (44%), where always saying “no selectivity” gets 25. What follows comes from the same states as the rates above. The precursor's uptake is how often an empty site gains it for at least a second. Where the bound molecule stays that long, every collision is assumed to count, less any that a calculated saddle before that state turns back. Otherwise it's the collisions times the chance of its likeliest reaction that leaves its central atom there. It has a range where a product can fall back or carry that atom off, or where the whole molecule, if it ignored its neighbours, would fill most sites but leaves within a second, as the further step that uses that state up takes a second or no time. Where r²SCAN+rVV10 has a by-product leave within that second, its calculated exit is the further step, and gives no range. By our own criterion the inhibitor stays where a lone molecule takes the layer's form within 100 s at 100 Pa, and then can't return to the gas within a second. A form that loses an H to a metal, or an acidic one to a bare metallic nitride's N or a metal's adsorbed O (whose hop to the metal is assumed), stays instead unless it's over 0.2 eV uphill in free energy, with that H adsorbed or gone as H₂ at 0.1 Pa, and always where we lack the H's energy. The layer is then taken to be complete, unless heat removes one of its molecules, or takes one over the top of a scission on a metal (other than a β hydrogen's), within a second, which may only thin it, and the precursor then has no rate. Nor has it where a form that wouldn't last crosses such a top, or loses one of two fragments other than H, sooner than it returns to the gas. Otherwise, where no form stays the surface is taken to be clean, though a few molecules may still break there, and where only another form does, whose layer wasn't calculated, the precursor has no rate. A layer is full by our own cut-off on what a further molecule gains, and a missing molecule's site is as it was before the inhibitor came. Further bonds, cross-links and reactions of a molecule's leftover ligands are left out, and only a few sorts of loss were searched. A form that has given off a by-product is assumed not to return, though on a hydroxylated oxide it might, by taking a neighbouring OH's proton.", "the_inhibitor's_fate": {"Cu(111)": {"note": "These leave out a possible way of decomposing, which wasn't searched.", "r²SCAN+rVV10": ["stays", "stays", "stays"], "rev-vdW-DF2": ["stays", "stays but may not fill its layer", "stays but may not fill its layer"], "optB88-vdW": ["stays", "stays", "stays"]}, "SiOCH": {"r²SCAN+rVV10": ["reacts too slowly to stay", "reacts too slowly to stay", "reacts too slowly to stay"], "rev-vdW-DF2": ["reacts too slowly to stay", "reacts too slowly to stay", "reacts too slowly to stay"], "optB88-vdW": ["reacts too slowly to stay", "reacts too slowly to stay", "reacts too slowly to stay"], "HSE06-D3(BJ)": ["reacts too slowly to stay", "reacts too slowly to stay", "reacts too slowly to stay"], "ωB97M-V": ["reacts too slowly to stay", "reacts too slowly to stay", "reacts too slowly to stay"]}}, "log10_of_the_precursor's_uptake_on_Cu(111)_over_that_on_SiOCH": {"without the inhibitor": {"r²SCAN+rVV10": ["16.4 to 22.8", 15.8, 12.6], "rev-vdW-DF2": ["12.1 to 15.0", 11.2, 8.9], "optB88-vdW": ["9.4 to 18.1", 9.8, 7.6], "spread": [7.8, 6.0, 5.0]}}, "at_250_C": {"the inhibitor": "By r²SCAN+rVV10, on Cu(111) the inhibitor stays, and on SiOCH it reacts too slowly to stay. On Cu(111) the layer's form lasts only if the H that it loses is carried off. On Cu(111) the layer may decompose far sooner than calculated, by a scission that wasn't searched. On Cu(111) no rate is given for the layer's loss by H₂. On SiOCH the inhibitor would react in about 10^2.8 s, so a longer dose or a slightly lower barrier would leave some of it.", "without the inhibitor": "By r²SCAN+rVV10, on Cu(111) the precursor is taken up by reacting (Ru(EtCp)₂ → C₁₄H₁₇Ru* + H*, by C–H scission), at about 10^1 s⁻¹. On Cu(111) that holds only if the H that it loses doesn't return. On SiOCH the precursor is taken up by reacting (O–H* + Ru(EtCp)₂ → O–Ru(EtCp)* + EtCpH), at under 10^-10 s⁻¹. On SiOCH part of that reaction's way has no calculated top, so the rate may be too high. Its calculated uptake is at least tenfold faster on Cu(111) by all 3 methods."}}, "run_times": {"about": "Measured hours of all the calculations that this pair draws on, most of which other records share. A card is a GPU.", "programs": ["dft", "dft", "PET-MAD-S 1.6.0", "dft-python", "simple-dftd3 1.7"], "r²SCAN+rVV10": {"core_hours": 1948.54, "card_hours": 0.04}, "rev-vdW-DF2": {"core_hours": 257.49}, "optB88-vdW": {"core_hours": 191.31}, "HSE06-D3(BJ)": {"core_hours": 6.7, "card_hours": 0.11}, "ωB97M-V": {"core_hours": 12.04, "card_hours": 0.25}, "searches, and other runs": {"core_hours": 837.63, "card_hours": 0.23}}}